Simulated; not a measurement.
{"formula": "Rb2HgZn2Cl6", "space_group": "P-1", "property": "Bader charges", "method": {"name": "r²SCAN+rVV10, with Bader's analysis of the density", "program": "our DFT code", "known_error": "In our tests on over 100 crystals, our DFT code's and VASP's mean charges of an element differed by 0.01 e in the median, and by about 0.3 e at most, in perchlorates, where our DFT code's match a calculation with all the electrons."}, "notes": ["A Bader charge is not an oxidation state: in a salt it's usually smaller, and in an alloy it also counts how the atoms share the space.", "Our own script averages the atoms' charges, and gives any maximum of the density on a bond between two like atoms of a non-metal or metalloid to those atoms.", "The values leave out spin–orbit coupling.", "The remaining notes are on the crystal's structure and ground state.", "The gap of a halide in r²SCAN+rVV10 is typically 25 to 35% too narrow, by our tests."], "caution": "The crystal's structure or ground state is in some doubt; see the notes after the results.", "values": {"mean_charges_e": {"Rb": 0.87, "Hg": 0.01, "Zn": 1.16, "Cl": -0.68}, "mean_basin_volumes_Å3": {"Rb": 28.3, "Hg": 41.5, "Zn": 11.8, "Cl": 33.1}}, "structure": {"cell": {"a": 5.664, "b": 7.028, "c": 10.316, "alpha": 68.29, "beta": 61.62, "gamma": 89.24}, "sites": [["Rb", "2i", -0.0204, 0.2425, 0.2516], ["Hg", "1a", 0, 0, 0], ["Zn", "2i", 0.4613, 0.6488, 0.3474], ["Cl", "2i", 0.3818, 0.9589, 0.3474], ["Cl", "2i", 0.4494, 0.4608, 0.8441], ["Cl", "2i", 0.1642, 0.3853, 0.6047]], "relaxed_in": "r²SCAN+rVV10", "starting_structure": "a calculated one from the Alexandria database"}, "ground_state": {"method": "r²SCAN+rVV10", "program": "our DFT code", "energy_above_hull_meV_per_atom": 56, "magnetic_order": "none"}, "notes_on_the_results": {"notes": ["The basins leave out 3% of the cell, where the density is under 0.001 electrons per bohr³.", "The remaining notes are on the crystal's structure and ground state.", "The crystal's relaxation moved far from the starting structure."]}, "run_times": {"this_property": ["Our DFT code, r²SCAN+rVV10 single point with Bader charges (11 atoms, 144 k-points): 20 s on 16 vCPUs (Intel Xeon)."]}}